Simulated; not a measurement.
{"formula": "Sr2ScSbO6", "space_group": "P2_1/c", "property": "electric field gradients and quadrupole couplings", "method": {"name": "r²SCAN", "program": "dft", "known_error": "In our tests on 74 crystals, 83 quadrupole couplings of various elements lay typically 10% from the measured ones, and within 25% four times in five, though small ones can be far off."}, "notes": ["The gradients are for atoms at rest. Vzz is the tensor's principal value of largest size. A coupling is the size of eQVzz/h, for the isotope's tabulated quadrupole moment Q (Stone, IAEA, INDC(NDS)-0833, 2021). A site's number counts its element's sites in the structure's order.", "Spin–orbit coupling is left out, which can move the gradients at and beside Sb. In our tests it moved some heavy elements' by next to nothing, and Bi's in Bi₂Se₃ by over half.", "The remaining notes are on the crystal's structure and ground state.", "The gap in r²SCAN is typically 20 to 30% too narrow, by our tests."], "values": {"sites": {"Sr": {"Vzz_1e21_V_per_m2": -3.76, "asymmetry": 0.49, "isotope": "87Sr", "quadrupole_coupling_size_MHz": 27.8, "highest_NQR_line_MHz": 4.53}, "Sc": {"Vzz_1e21_V_per_m2": 0.27, "asymmetry": 0.79, "isotope": "45Sc", "quadrupole_coupling_size_MHz": 1.43, "highest_NQR_line_MHz": 0.286}, "Sb": {"Vzz_1e21_V_per_m2": 0.48, "asymmetry": 0.44, "Vzz_axis": "at 49° to its shortest bond (to O)", "isotope": "121Sb", "quadrupole_coupling_size_MHz": 6.28, "highest_NQR_line_MHz": 1.82}, "O1": {"Vzz_1e21_V_per_m2": 7.31, "asymmetry": 0.12, "isotope": "17O", "quadrupole_coupling_size_MHz": 4.52, "highest_NQR_line_MHz": 1.35}, "O2": {"Vzz_1e21_V_per_m2": 7.24, "asymmetry": 0.11, "isotope": "17O", "quadrupole_coupling_size_MHz": 4.48, "highest_NQR_line_MHz": 1.34}, "O3": {"Vzz_1e21_V_per_m2": 7.23, "asymmetry": 0.11, "isotope": "17O", "quadrupole_coupling_size_MHz": 4.48, "highest_NQR_line_MHz": 1.34}}}, "structure": {"cell": {"a": 5.7, "b": 5.689, "c": 9.848, "beta": 125.3}, "sites": [["Sr", "4e", 0.254, 0.0166, 0.7503], ["Sc", "2a", 0, 0, 0], ["Sb", "2d", 0.5, 0, 0.5], ["O", "4e", 0.2001, 0.0074, 0.2568], ["O", "4e", 0.2642, 0.7213, 0.0296], ["O", "4e", 0.3098, 0.2333, 0.0297]], "relaxed_in": "r²SCAN", "starting_structure": "a calculated one from the Materials Project"}, "ground_state": {"method": "r²SCAN", "program": "dft", "energy_above_hull_meV_per_atom": 0, "magnetic_order": "none"}, "notes_on_the_results": {"notes": ["By Löwdin's projections, Sb's p orbital along the axis of Vzz holds 0.60 electrons, and the two across it 0.60 each on average. These counts move charge from anions to cations, so they compare only between sites with like neighbours, and to about 0.03 electron. So small an imbalance says little about the gradient."]}, "run_times": {"this_property": ["r²SCAN single point with electric field gradients (20 atoms, 150 k-points): 5 s on 16 vCPUs (AMD EPYC).", "r²SCAN single point (20 atoms, 150 k-points): 7 s on 16 vCPUs (AMD EPYC).", "Together these used 3.2 vCPU-minutes."]}}